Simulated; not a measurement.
{"formula": "HfFe6Zn6", "space_group": "Immm", "property": "plasma frequency and Fermi velocity", "method": {"name": "r²SCAN", "program": "The DFT code and BoltzTraP2 26.3.1", "known_error": "In our tests on 28 metals, its plasma frequencies missed the measured ones by 13% in the median and were mostly too high, most of all in the magnets Fe and FeSn, at 1.7 and 2.6 times the measured."}, "notes": ["BoltzTraP2 interpolated the bands from 1408 irreducible k-points. The sums over the Fermi surface are at 300 K, without spin–orbit coupling. The plasma frequency is Drude's, unscreened. All electrons are taken to have one mean free path λ, which isn't calculated. Correlations that make electrons heavier are left out.", "These are the figures of the magnetic order that is given, and can change much with that order.", "The remaining notes are on the crystal's structure and ground state.", "r²SCAN puts the magnetic metals Cr, Fe and Co too low in energy beside many of their compounds, so one that has been made can seem unstable, most of all where that element is among its competing phases.", "r²SCAN can give a metal moments that are too large, or that the real one lacks, and can choose the wrong order."], "values": {"plasma_frequency_eV": 3.93, "rms_fermi_velocity_1e5_m_per_s": 3.9, "resistivity_times_mean_free_path_1e-16_ohm_m2": 16.7, "lowest_plasma_frequency_eV": 3.4, "highest_plasma_frequency_eV": 4.76, "resistivity_times_mean_free_path_along_best_axis_1e-16_ohm_m2": 13.1, "resistivity_times_mean_free_path_along_worst_axis_1e-16_ohm_m2": 20.2, "spin_polarisation_of_current_percent": 73}, "structure": {"cell": {"a": 4.838, "b": 8.503, "c": 8.56}, "sites": [["Hf", "2a", 0, 0, 0], ["Fe", "4j", 0.5, 0, 0.2148], ["Fe", "8k", 0.25, 0.25, 0.25], ["Zn", "4g", 0, 0.3489, 0], ["Zn", "4h", 0, 0.2921, 0.5], ["Zn", "4i", 0, 0, 0.3384]], "relaxed_in": "r²SCAN", "starting_structure": "a calculated one from the Alexandria database"}, "ground_state": {"method": "r²SCAN", "program": "dft", "energy_above_hull_meV_per_atom": 96, "magnetic_order": "ferromagnetic"}, "notes_on_the_results": {"notes": ["The plasma frequency is 4.76 eV along c, 3.49 along b and 3.40 along a, with a root mean square of 3.93.", "The resistivity times λ is 13.1 × 10⁻¹⁶ Ω m² along c, 18.5 along a and 20.2 along b, with a harmonic mean of 16.7.", "The mean plasma frequency is 3.66 eV for the majority spin and 1.44 eV for the minority spin, which add in squares. In these sums the two spins have 0.17 and 0.36 states per eV and atom, with root-mean-square velocities of 6.44 and 1.74 × 10⁵ m/s. With one relaxation time, the current's spin polarisation is 73%, in favour of the majority spin."]}, "run_times": {"this_property": ["r²SCAN single point with band energies, 10 runs (13 atoms, 600 k-points, spin-polarised): from 24 s (bands at 89 k-points) to 62 s (bands at 470 k-points) on 16 vCPUs (AMD EPYC), summing to 7.9 min.", "BoltzTraP2, band interpolation and Boltzmann transport, 4 runs (13 atoms, 17 bands): from 12 s (89 irreducible k-points) to 37 s (1,408 irreducible k-points) on 4 vCPUs (AMD EPYC), summing to 87 s.", "Together these used 2.2 vCPU-hours."]}}